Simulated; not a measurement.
{"material": "amorphous Ge₂₅Se₇₀S₅", "nominal_atomic_percent": {"Ge": 25.0, "S": 5.0, "Se": 70.0}, "how_its_cells_were_made": "A learned potential (a NEP) cooled 6 melts of about 100 atoms (starting temperature 1200 K) at 0.7 K/ps, under 0.3 GPa, and another, PET-MAD, annealed them. VASP, in r²SCAN+rVV10 without spin, then relaxed each glass's atoms and volume at 0 K. The melts were cooled under a load, which was chosen to bring six trial glasses near their measured densities. So fast a quench leaves more disorder than a real glass has, and the composition may really crystallise or unmix.", "cells": 6, "density": {"method": "The volume that VASP's r²SCAN+rVV10 gave after the learned potential's quench.", "known_error": "It was about 4% under the measured density in 32 chalcogenide glasses and films.", "g_per_cm3": 3.96}, "thermal_conductivity": {"method": "Calculated by the harmonic theory of Allen and Feldman, in r²SCAN+rVV10 without spin, by our plane-wave PAW DFT code. That relaxed each cell's atoms again at its volume, to 0.003 eV/Å, and found its force constants by perturbation theory, at 300 eV and Γ. They were interpolated to 4×4×4 wavevectors, with the long-ranged forces of the Born charges. A mode's diffusivity sums its couplings to the others by the heat flux, and we gave that sum's delta function a Gaussian's standard deviation of 0.4 to 0.42 meV, which is four spacings of the lower half of the modes. The modes have Bose–Einstein statistics, and the structure is frozen at every temperature. Anharmonicity, the long free paths of sound waves, any electrons' heat and a film's interfaces are left out.", "known_error": "It usually reads low, and it failed its check on changes. For about 35 chalcogenide glasses and films at room temperature, it gave a median of about 0.75 of the measured value, and 0.6 to 1.15 for eight in ten. Most bulk selenides read about 0.7, as did Ge₂Sb₂Te₅, the best-measured film, while one laboratory's films and two Te-rich glasses mostly read high. It followed the changes among bulk Ge–Ga–Se glasses, but among like tellurides it did worse than assuming none. Other temperatures are unchecked, and many such glasses soften or crystallise below 600 K.", "numerical_tests": "In tests on about ten chalcogenide cells, another k-point moved the value at 300 K by up to 4%, and the recommended 500 eV by about 1% at most. Leaving out the Born charges' forces lowered it by 2 to 6%. VASP's force constants, with our own sum, gave 7% more in one cell. Twice the atoms moved GeSe₂'s by −1 ± 3%.", "cautions": ["Some of these results are doubtful; see the notes after them."], "at_300_k_w_per_m_k": 0.132, "its_standard_error_over_the_cells": 0.004, "by_cell_at_300_k_w_per_m_k": {"1": 0.142, "2": 0.121, "3": 0.135, "4": 0.137, "5": 0.137, "6": 0.118}, "thermal_diffusivity_at_300_k_mm2_per_s": 0.107, "by_temperature_w_per_m_k": {"100 K": 0.117, "150 K": 0.125, "200 K": 0.128, "250 K": 0.13, "300 K": 0.132, "400 K": 0.133, "500 K": 0.133, "600 K": 0.134}, "notes_on_the_results": {"cautions": ["In cell 2, some interpolated modes away from Γ are imaginary, and are left out."]}}, "minimum_thermal_conductivity": {"method": "Cahill and Pohl's formula, for comparison, with the speeds of sound from Voigt's averages of VASP's r²SCAN+rVV10 elastic constants. For those a learned potential proposed how the ions follow a strain.", "known_error": "It reads high. For about 35 chalcogenides, the value at 300 K was a median 1.3 times the measured one, and 1.1 to 2.1 for eight in ten. Such cells' Young's moduli average about 14% under the measured ones, so the speeds are probably a little low.", "longitudinal_and_transverse_speeds_km_per_s": [2.0, 1.08], "at_300_k_w_per_m_k": 0.23, "at_high_temperature_w_per_m_k": 0.23}, "thermodynamics": {"method": "Our harmonic sums over the same r²SCAN+rVV10 modes of our DFT code, at constant volume.", "known_error": "They weren't checked against measurements. They leave out anharmonicity, expansion, the glass transition and the configurational entropy.", "heat_capacity_j_per_g_k": {"100 K": 0.219, "150 K": 0.265, "200 K": 0.29, "250 K": 0.303, "300 K": 0.312, "400 K": 0.32, "500 K": 0.324, "600 K": 0.327}, "vibrational_entropy_at_300_k_j_per_k_and_mole_of_atoms": 40.0, "zero_point_energy_mev_per_atom": 29.2}, "vibrations": {"method": "Our sums over the same harmonic r²SCAN+rVV10 modes and Allen–Feldman diffusivities of our DFT code, with the cells pooled. A participation ratio is 1 where all atoms share a mode's energy equally.", "known_error": "They weren't checked against measurements. In four cells of various glasses, VASP's wavenumbers agreed within about 5 cm⁻¹ (root mean square). So small a cell describes the lowest band poorly, and overstates a localised mode's participation ratio.", "columns": ["per cent of the modes", "their mean diffusivity in mm²/s", "per cent of the conductivity at 300 K", "their mean participation ratio at Γ", "per cent of the infrared intensity at Γ, by the Born charges of every cell"], "by_wavenumber_per_cm": {"0 to 50": [16.2, 0.281, 45.3, 0.45, 0.6], "50 to 100": [24.6, 0.144, 35.2, 0.43, 3.3], "100 to 150": [15.6, 0.063, 9.6, 0.31, 5.4], "150 to 200": [6.1, 0.013, 0.8, 0.11, 2.5], "200 to 250": [8.8, 0.01, 0.8, 0.09, 17.0], "250 to 300": [20.4, 0.039, 7.0, 0.19, 47.9], "300 to 350": [5.6, 0.027, 1.3, 0.12, 12.0], "350 to 400": [2.3, 0.005, 0.1, 0.02, 10.2], "400 to 450": [0.5, 0.001, 0.0, 0.02, 0.9]}}, "dielectric_response": {"method": "Perturbation theory in r²SCAN+rVV10 by our DFT code, on one shifted k-point, with the ions' part from the harmonic modes at Γ. One soft mode can dominate that part in a cell, so these are medians over every cell.", "known_error": "These weren't checked against measurements, and defect levels in a quenched cell's gap can inflate them. In 99 chalcogenide cells the electronic constant was a median 6% above that of a method in VASP, and the static one 9%.", "electronic_dielectric_constant": 5.87, "static_dielectric_constant": 7.57, "mean_born_charges_e": {"Ge": 2.34, "S": -1.42, "Se": -0.73}}, "run_times": ["r²SCAN+rVV10 relaxation, perturbation theory with a field and Allen–Feldman sums in our DFT code, 6 runs (100 atoms): 966 to 1,177 s each on 16 vCPUs (AMD EPYC)."]}